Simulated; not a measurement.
{"formula": "Ti8Si2Sb", "space_group": "C2/m", "property": "altermagnetism and spin splitting", "method": {"name": "r²SCAN", "program": "dft", "known_error": "Its classing of a given order agreed with a second analysis for all 137 antiferromagnets in our tests, so it is as sure as the calculated order and structure."}, "notes": ["The values leave out spin–orbit coupling.", "The remaining notes are on the crystal's structure and ground state.", "r²SCAN can give a metal moments that are too large, or that the real one lacks, and can choose the wrong order."], "caution": "The crystal's structure or ground state is in some doubt; see the notes after the results.", "structure": {"cell": {"a": 14.717, "b": 4.039, "c": 6.981, "beta": 117.69}, "sites": [["Ti", "4i", 0.0895, 0, 0.4611], ["Ti", "4i", 0.1779, 0, 0.9097], ["Ti", "4i", 0.321, 0, 0.722], ["Ti", "4i", 0.4604, 0, 0.2487], ["Si", "4i", 0.3019, 0, 0.3286], ["Sb", "2a", 0, 0, 0]], "relaxed_in": "r²SCAN", "starting_structure": "a calculated one from the Alexandria database"}, "values": {"is_altermagnet": false, "largest_spin_moment_within_a_sphere_μB": 0.86}, "ground_state": {"method": "r²SCAN", "program": "dft", "energy_above_hull_meV_per_atom": 81, "magnetic_order": "antiferromagnetic", "kind_of_order_is_decided_in_this_method": false}, "notes_on_the_results": {"notes": ["In the calculated order, spins are parallel out to 2.71 Å, and opposed in all of the Ti2–Ti2 pairs at 2.77 Å and in none of the Ti4–Ti4 pairs at 3.14 Å. That leaves out the Ti atoms with smaller moments. An element's sites are numbered as they come in the structure. The real crystal's pattern can be another.", "It isn't an altermagnet, since a translation takes one spin's atoms to the other's, which makes the two spins' bands the same at every k-point. None of the orders that were searched is one.", "The remaining notes are on the crystal's structure and ground state.", "The magnetic order is undecided, since the lowest states are too close to rank with confidence."]}}